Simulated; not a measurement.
{"title": "On bare bixbyite In₂O₃(111), NbCl₅ converts the oxide: one In atom leaves with Cl ligands, and the rest of the reagent stays", "sort": "conversion", "process": "A model of a step in thermal atomic layer etching. Materials and reagents are varied systematically, so this pair needn't be a known or workable etch.", "surface": "bare bixbyite In₂O₃(111). The reacting atom is one of the top In atoms, chosen for its low coordination. It starts with 5 O as neighbours.", "notation": "Each energy is that of its equation's right side less the left, so it's negative where energy is released. What isn't in square brackets is a gas.", "series": [{"series": "On oxides, NbCl₅ converts the oxide: a metal atom leaves with Cl ligands, and the rest of the reagent stays", "what_changes": "the surface", "here": "bare bixbyite In₂O₃(111)"}, {"series": "On the (111) face of a bixbyite oxide, NbCl₅ converts the oxide: a metal atom leaves with Cl ligands, and the rest of the reagent stays", "what_changes": "the compound", "here": "In₂O₃"}, {"series": "On bare bixbyite In₂O₃(111), a reagent converts the oxide: one In atom leaves with Cl ligands, and the rest of the reagent stays", "what_changes": "the reagent", "here": "NbCl₅"}], "method": {"slab": "The slab was cut from the bulk crystal, with 3 trilayers, of which the lowest is held. Its back is bare and relaxed. For this record DFT relaxed all but the 40 held atoms of the slab's 120 (In₄₈O₇₂), in a periodic cell of 14.32 by 14.32 Å at 120° (1.78 nm²) that is 27.5 Å high.", "dft": "Plane-wave PAW DFT in our DFT code, with a cutoff of 570 eV (around which the plane waves fade out), the Γ point alone, Gaussian smearing of 0.02 eV and a dipole correction. Each gas is one molecule in a box, at the same cutoff. Structures were converged on r²SCAN+rVV10's own forces, to 0.03 eV/Å unless a doubt says otherwise, by our optimiser, in which a learned potential only chooses the next point. Each energy is then a single point with a search for lower electronic states, magnetic ones included. The values in HSE06-D3(BJ), rev-vdW-DF2, RPBE and ωB97M-V are such single points on r²SCAN+rVV10's structures, and not those methods' own minima or saddles. RPBE has no dispersion term, so can put a state that dispersion binds, as it does a large adsorbed molecule, far too high.", "search": "Each changed surface was searched with the potential PET-MAD-S 1.6, learned from r²SCAN without spin, with D3(BJ) added, in 432 relaxations from random starts, short hot dynamics, ligands placed anew and hops of anions. Only forms in which every ligand is whole and bonded to some metal atom or the new centre, and no other metal atom has moved by over 1.6 Å, were counted. Those counts include a deeper search, from new starts and with more moves of anions, for the surface with 1 Nb in place of its In atom, and 2 Cl adsorbed. Molecules' shapes and spins were searched with the learned potential OrbMol-v2. DFT relaxed the lowest one or few of each, and its own lowest is given. A lower form may exist."}, "known_errors": ["This sort of step hasn't been checked against measurements on surfaces.", "A search with twice the effort and another seed led DFT to a form of one of the changed surfaces over 0.1 eV lower in 11 of 46 repeated cases (by up to 1.33 eV). Those repeats were made without any deeper search. On halides, slabs with 1.5 to 2.1 times the atoms changed 12 cases' energies by 0.076 eV on average (2.1% of their mean size), and by at most 0.22. VASP, on the same structures and where it found the same total moments, changed 26 cases' energies by 0.035 eV on average (1.3% of their mean size), and by at most 0.18. A finer k-mesh changed 24 cases' energies by 0.007 eV on average (0.2% of their mean size), and by at most 0.08.", "With two or more ligands on the atom, one search alone can miss a far lower form. ", "Molecules and crystals passed our check of the changes between like cases, against measured or tabulated enthalpies, which include the vibrations that these energies lack. r²SCAN+rVV10's mean errors, with their shares of the enthalpies' mean size, were 0.17 eV (5%) for 19 sublimations of halides, 0.10 eV (9%) for 13 gaseous dimers and adducts, 0.31 eV (33%) for 9 gas reactions that each exchange two to four F for Cl (half of it from InF₃ alone) and 0.33 eV (35%) for 4 reactions that form gaseous acetylacetonates. In the first two groups its values mostly lie above the enthalpies. On r²SCAN+rVV10's structures the four shares were 4, 8, 50 and 52% in HSE06-D3(BJ); 11, 10, 39 and 46% in rev-vdW-DF2; 43, 42, 41 and 53% in RPBE; 4, 5, 35 and 24% in ωB97M-V.", "Energies are electronic ones, extrapolated to no smearing, with no zero-point, thermal or entropy terms and no spin–orbit coupling. They hold for this slab and coverage, and the slab's size wasn't varied for this case.", "These are differences between minima. No barrier was calculated, nor any decomposition of the ligands, and each gas is the one written molecule, though some would condense or form larger ones.", "A conversion counts from the free reagent and the bare surface, so it includes the binding of all that stays. The merely adsorbed reagent may lie far lower, so a negative value doesn't show that the oxide is etched."], "values": [{"quantity": "energy of the conversion", "definition": "[the starting surface] + NbCl₅ → [the surface with 1 Nb in place of its In atom, and 2 Cl adsorbed] + InCl₃", "eV": {"r²SCAN+rVV10": -3.88, "HSE06-D3(BJ)": -4.22, "rev-vdW-DF2": -3.57, "RPBE": -3.29, "ωB97M-V": -4.43}, "agreement": "The 4 methods with dispersion agree on the sign, and span 0.86 eV, or 22% of r²SCAN+rVV10's value. RPBE, without dispersion, has the same sign as r²SCAN+rVV10."}], "states": {"about": "All of these are r²SCAN+rVV10's, unless a key names another method. An atom's number is its place in the cell, and a bonded neighbour is any atom within about 1.3 times the sum of the covalent radii. A slab's gap and edges are those of the whole thin slab at its k-points, surface states and underside included, so they aren't the material's own. Where a molecule has no bound empty level, its LUMO is a state of its box. The dipole is the whole cell's, and is positive where its positive end is on top. Numbers differ from state to state. Positions are those of the reacting atom, its ligands and their bonded neighbours, or of the atoms around a vacancy, with the vacuum along +z.", "each": [{"state": "the starting surface", "formula": "In₄₈O₇₂", "bonded_neighbours_Å": {"In107": "O116 2.10, O78 2.13, O109 2.13, O110 2.15, O89 2.30"}, "bonds_that_tie_it_to_the_surface_Å": {"In107": [2.1, 2.13, 2.13, 2.15, 2.3]}, "bader_charges_e": {"In107": 1.91}, "gap_eV": {"r²SCAN+rVV10": 1.42, "HSE06-D3(BJ)": 2.39}, "band_edges_from_the_vacuum_eV": {"r²SCAN+rVV10": {"highest_filled": -6.51, "lowest_empty": -5.09}, "HSE06-D3(BJ)": {"highest_filled": -7.19, "lowest_empty": -4.8}}, "dipole_e_Å": 0.0, "positions_Å": "O78 5.51 3.12 10.99; O89 3.23 4.23 12.35; In107 5.17 3.21 13.09; O109 6.97 2.15 13.48; O110 5.53 5.29 13.48; O116 3.66 1.83 13.58"}, {"state": "NbCl₅", "formula": "NbCl₅", "bonded_neighbours_Å": {"Nb1": "Cl6 2.27, Cl4 2.27, Cl5 2.27, Cl2 2.32, Cl3 2.32"}, "bader_charges_e": {"Nb1": 2.41, "Cl6": -0.47}}, {"state": "the surface with 1 Nb in place of its In atom, and 2 Cl adsorbed", "formula": "In₄₇NbO₇₂Cl₂", "other_starts_relaxed_by_dft_lie_higher_by_eV": [0.09, 0.31], "bonded_neighbours_Å": {"Nb120": "O115 1.86, O108 1.90, O78 1.90, O109 1.93, O89 2.28"}, "bonds_that_tie_it_to_the_surface_Å": {"Nb120": [1.86, 1.9, 1.9, 1.93, 2.28]}, "ligands'_bonds_to_metal_atoms_Å": ["Cl: Cl121–In99 2.56, Cl121–In103 2.79", "Cl: Cl122–In102 2.60, Cl122–In105 2.67"], "bader_charges_e": {"Nb120": 2.76, "Cl121": -0.66, "Cl122": -0.65, "sum over the ligands": -1.31}, "gap_eV": {"r²SCAN+rVV10": 1.36, "HSE06-D3(BJ)": 2.34}, "band_edges_from_the_vacuum_eV": {"r²SCAN+rVV10": {"highest_filled": -6.86, "lowest_empty": -5.5}, "HSE06-D3(BJ)": {"highest_filled": -7.59, "lowest_empty": -5.24}}, "dipole_e_Å": -0.52, "positions_Å": "O78 5.60 3.05 11.08; O89 3.37 4.09 12.18; In99 7.27 -0.08 12.96; In102 3.49 6.13 12.93; In103 10.99 0.15 13.16; In105 1.80 2.89 13.11; O108 6.93 2.30 13.42; O109 5.55 5.03 13.42; O115 4.00 1.97 13.53; Nb120 5.30 3.17 12.96; Cl121 8.91 -0.59 14.87; Cl122 2.21 4.89 14.82"}, {"state": "InCl₃", "formula": "InCl₃", "bonded_neighbours_Å": {"In1": "Cl2 2.30, Cl3 2.30, Cl4 2.30"}, "bader_charges_e": {"In1": 1.62, "Cl2": -0.54, "Cl3": -0.54, "Cl4": -0.54}, "homo_lumo_gap_eV": {"r²SCAN+rVV10": 4.79, "HSE06-D3(BJ)": 5.73}, "positions_Å": "In1 7.91 8.01 7.95; Cl2 7.73 6.33 9.51; Cl3 6.33 9.67 7.86; Cl4 9.68 8.03 6.49"}]}, "run_times": ["r²SCAN+rVV10 relaxation in our DFT code, with the learned potential PET-MAD choosing the steps, 4 runs (120 to 122 atoms): 43 to 159 s each on 16 vCPUs (AMD EPYC, Intel Xeon).", "r²SCAN+rVV10 single point in our DFT code, with a search for lower electronic states, 4 runs (120 to 122 atoms): 70 to 412 s each on 16 vCPUs (AMD EPYC, Intel Xeon).", "search for low forms with the learned potential PET-MAD and D3(BJ), 3 runs (122 atoms): 1,073 to 2,284 s each on 16 vCPUs (AMD EPYC, Intel Xeon).", "search for low forms with the learned potential PET-MAD and D3(BJ), 2 runs (120 to 122 atoms): 1,525 to 2,192 s each on 32 vCPUs (AMD EPYC).", "rev-vdW-DF2 single point in our DFT code, with a search for lower electronic states, 2 runs (120 to 122 atoms): 55 to 56 s each on 16 vCPUs (AMD EPYC).", "RPBE single point in our DFT code, with a search for lower electronic states, 2 runs (120 to 122 atoms): 35 to 54 s each on 16 vCPUs (AMD EPYC).", "HSE06-D3(BJ) single point in our DFT code, with a search for lower electronic states (120 atoms): 15 s on one H100.", "ωB97M-V single point in our DFT code, with a search for lower electronic states (120 atoms): 31 s on one H200.", "search for a molecule's low forms with the learned potential OrbMol-v2, 2 runs (4 to 6 atoms): 12 to 24 s each on 8 vCPUs (AMD EPYC).", "r²SCAN+rVV10 relaxation of a molecule in our DFT code, with the learned potential OrbMol-v2 choosing the steps, 2 runs (4 to 6 atoms): 16 to 29 s each on 16 vCPUs (AMD EPYC).", "r²SCAN+rVV10 single point of a molecule in our DFT code, with a search for lower electronic states, 2 runs (4 to 6 atoms): 28 to 67 s each on 8 vCPUs (AMD EPYC).", "rev-vdW-DF2 single point of a molecule in our DFT code, with a search for lower electronic states, 2 runs (4 to 6 atoms): 21 to 49 s each on 8 vCPUs (AMD EPYC).", "RPBE single point of a molecule in our DFT code, with a search for lower electronic states, 2 runs (4 to 6 atoms): 10 to 21 s each on 8 vCPUs (AMD EPYC).", "HSE06-D3(BJ) single point of a molecule in our DFT code, with a search for lower electronic states (6 atoms): 12 s on one H200.", "ωB97M-V single point of a molecule in our DFT code, with a search for lower electronic states (6 atoms): 22 s on one H200.", "HSE06-D3(BJ) single point in our DFT code, with a search for lower electronic states (122 atoms): 550 s on 16 vCPUs (Intel Xeon).", "ωB97M-V single point in our DFT code, with a search for lower electronic states (122 atoms): 1,484 s on 16 vCPUs (Intel Xeon).", "HSE06-D3(BJ) single point of a molecule in our DFT code, with a search for lower electronic states (4 atoms): 27 s on 8 vCPUs (AMD EPYC).", "ωB97M-V single point of a molecule in our DFT code, with a search for lower electronic states (4 atoms): 55 s on 8 vCPUs (AMD EPYC)."]}